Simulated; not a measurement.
{"formula": "Ag8Au2Ga", "space_group": "C2/m", "property": "electric field gradients and quadrupole couplings", "method": {"name": "r²SCAN", "program": "dft", "known_error": "These runs use's own PAW data, which differ from the ground state's."}, "notes": ["The gradients are for atoms at rest. Vzz is the tensor's principal value of largest size. A coupling is the size of eQVzz/h, for the isotope's tabulated quadrupole moment Q (Stone, IAEA, INDC(NDS)-0833, 2021). A site's number counts its element's sites in the structure's order.", "Spin–orbit coupling is left out, which can move the gradients at and beside Au. In our tests it moved some heavy elements' by next to nothing, and Bi's in Bi₂Se₃ by over half."], "caution": "Some of these results are doubtful; see the notes after them.", "structure": {"cell": {"a": 14.818, "b": 4.095, "c": 6.453, "beta": 104.96}, "sites": [["Ag", "4i", 0.0896, 0, 0.4487], ["Ag", "4i", 0.1806, 0, 0.9095], ["Ag", "4i", 0.3642, 0, 0.8203], ["Ag", "4i", 0.455, 0, 0.2701], ["Au", "4i", 0.2744, 0, 0.3637], ["Ga", "2a", 0, 0, 0]], "relaxed_in": "r²SCAN", "starting_structure": "a calculated one from the Alexandria database"}, "values": {"sites": {"Ag1": {"Vzz_1e21_V_per_m2": 1.89, "asymmetry": 0.34}, "Ag2": {"Vzz_1e21_V_per_m2": 1.95, "asymmetry": 0.04}, "Ag3": {"Vzz_1e21_V_per_m2": -0.95, "asymmetry": 0.43}, "Ag4": {"Vzz_1e21_V_per_m2": -1.81, "asymmetry": 0.14}, "Au": {"Vzz_1e21_V_per_m2": 2.8, "asymmetry": 0.57, "Vzz_axis": "at 45° to its shortest bond (to Ag)", "isotope": "197Au", "quadrupole_coupling_size_MHz": 37.0, "highest_NQR_line_MHz": 19.5}, "Ga": {"Vzz_1e21_V_per_m2": -0.7, "asymmetry": 0.89, "isotope": "69Ga", "quadrupole_coupling_size_MHz": 2.91, "highest_NQR_line_MHz": 1.64}}}, "ground_state": {"method": "r²SCAN", "program": "dft", "energy_above_hull_meV_per_atom": 35, "magnetic_order": "none"}, "notes_on_the_results": {"notes": ["At Au, a coarser mesh of k-points changes the gradient by 9%.", "By Löwdin's projections in the DFT code, Au's d orbitals hold 9.80 electrons, and dxy + dx²−y² − (dxz + dyz)/2 − dz² is 0.00, with z along the axis of Vzz. These counts move charge from anions to cations, so they compare only between sites with like neighbours, and to about 0.03 electron. A positive imbalance makes Vzz more positive, but uneven p orbitals, which aren't counted, often outweigh it.", "The gradient at Au is less sure than the known error says. Those of linear gold(I) were 11 to 38% too small, and those of square-planar gold(III) up to 1.9 mm/s off, most of all where the measured one is near zero.", "At Ag1, Ag2, Ag3, Ag4 and Ga, a coarser mesh of k-points may change the gradient by up to a quarter, or by 0.04 × 10²¹ V/m² where it is small.", "Where the asymmetry is near 1, Vzz's sign and axis say little."]}, "run_times": {"this_property": ["r²SCAN single point with electric field gradients (11 atoms, 1,080 k-points): 66 s on 16 vCPUs (Intel Xeon).", "r²SCAN single point with electric field gradients on a coarser k-mesh as a check (11 atoms, 450 k-points): 58 s on 4 vCPUs (Intel Xeon).", "r²SCAN single point (11 atoms, 450 k-points): 26 s on 16 vCPUs (Intel Xeon).", "Together these used 28 vCPU-minutes."]}}